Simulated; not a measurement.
{"fragment": "Ir(CH2CHCH2)(CH2CHCH)", "formula": "IrC6H9", "face": "Ir(111)", "about": "Part of a network of reactions for the thermal atomic layer deposition of Ir on itself. The slab was cut from the crystal at rev-vdW-DF2's lattice (a = 3.859 Å), and is 11.1 Å thick, with its lowest 67% of atoms held. In rev-vdW-DF2's tests of this slab with Cl, CO and an adatom, a finer k-mesh than the energies' moved an energy of adsorption by up to 0.02 eV (1.0%), a wider cell (where the site was the same) by 0.05 eV (2.3%), and more held layers by 0.06 eV (2.9%), where the percentages are of those energies' mean size.", "method": "Plane-wave PAW DFT. rev-vdW-DF2 made the structures and vibrations, from starts that learned potentials proposed, and r²SCAN+rVV10, optB88-vdW and RPBE are single points on those structures. optB88-vdW is close kin to rev-vdW-DF2, so their agreement shows little, and RPBE has no dispersion, so it binds large fragments too weakly. A star marks what is adsorbed. Each fragment is alone in its cell on a clean face, where a film that grows is crowded and rough. Energies are electronic, with no zero-point energy unless they say so. The slab is Ir96, with its lowest 64 atoms held, in a cell of 1.03 nm² by 30 Å, with a dipole correction. Its k-mesh is 2×2 shifted for structures and 3×3 shifted for energies, which are extrapolated from a Gaussian smearing of 0.2 eV. Each energy had a search for lower electronic states. rev-vdW-DF2's also tested for a magnet, and the other methods have spin only where it found one. Free molecules and solids were relaxed in rev-vdW-DF2 too, in cells and meshes of their own, and each method has one cutoff for them and the slab. Atoms count as bonded within 1.22 times the sum of their covalent radii plus 0.1 Å, and hollows of different stacking aren't told apart. Wavenumbers are with the slab held still, so by the reduced mass the stretch of a bond to one of its atoms is too low, by up to about half where that atom is much the lighter.", "search": "The learned potential PET-MAD relaxed 112 starts, which were made by docking it at random sites. It then tried 96 changes to the lowest. Another learned potential relaxed 144 more starts. DFT relaxed 5 of the proposed structures.", "known_errors": ["Against 9 binding energies of H, O and small molecules on Ru, Rh and Ir, derived from measurements, the mean absolute error was 0.33 eV (29% of the mean size) in rev-vdW-DF2, 0.49 (43%) in r²SCAN+rVV10, 0.33 (29%) in optB88-vdW and 0.29 (25%) in RPBE. In rev-vdW-DF2, all of them were too strong. RPBE's error is mostly that of NH₃ and two alkanes, which it binds too weakly or not at all. In rev-vdW-DF2, 7 differences between them of over 0.2 eV (0.61 on average) were 25% off, and 100% had the right sign. So rev-vdW-DF2 missed our pass mark (0.2 eV and 25%, with differences under 50% off and 85% right in sign). Trends between faces are barely tested. No measured case had a halogen, a precursor or a large ligand, or was on Mo or a compound.", "In all 26 whole reactions that were checked against tabulated enthalpies (of metal halides, carbonyls and RuO₄), all four methods put the way from the gaseous precursor to the film too far uphill, by a mean 1.6 to 1.9 eV a molecule (47% to 57% of the mean size). Their spread doesn't show this error, and how it's shared among the steps is unknown.", "A random 75 early fragments were searched again, about three times as hard and from another seed. In rev-vdW-DF2 that found a state over 0.1 eV lower (3% of a mean formation energy) in 6 of them, by at most 0.8 eV. The larger ones among them had had about 50 to 65 starts on PET-MAD, where later ones have 112."], "first_starts_that_became_something_else_on_PET-MAD": {"IrH(CH2CHCH)2*": 4, "IrH(CH2CHCH2)(CH2CHC)*": 1, "Ir(CH2CHCH)* + CH2CHCH2*": 1}, "formation_energy_eV": {"reaction": "Ir(solid) + 6 CH4(g) → Ir(CH2CHCH2)(CH2CHCH)* + 7.5 H2(g)", "rev-vdW-DF2": 4.8, "r²SCAN+rVV10": 5.07, "optB88-vdW": 4.78, "RPBE": 6.97, "range": "2.19 eV, 41% of their mean size (0.29 eV without RPBE)", "signs": "agree"}, "in_rev-vdW-DF2": {"bonded": "Ir to 3 Ir; C to 1 Ir (×4)", "bonds_to_the_slab_Å": {"Ir1–Ir(s)": [2.43, 2.55, 2.71], "C7–Ir(s)": [2.19], "C10–Ir(s)": [2.12], "C12–Ir(s)": [2.27], "C14–Ir(s)": [2.16]}, "own_bonds_Å": {"Ir1–C2": 2.13, "Ir1–C5": 2.17, "C2–C5": 1.43, "C5–C7": 1.48, "Ir1–C10": 2.01, "C10–C12": 1.48, "C12–C14": 1.43}, "bader_charge_e": -0.08, "bader_charges_e": {"Ir1": 0.29, "C2": -0.14, "C5": -0.1, "C7": -0.1, "C10": -0.22, "C12": -0.07, "C14": -0.09}, "work_function_eV": {"clean": 5.75, "with_it": 4.48}, "d_band_centre_of_the_bonded_atoms_when_clean_eV": -2.13, "largest_move_of_a_slab_atom_Å": 0.24, "wavenumbers_cm-1": "73 80 104 118 135 153 170 204 329 336 395 412 444 448 503 511 618 687 733 777 807 867 876 902 917 927 956 987 1016 1020 1168 1183 1186 1188 1339 1348 1396 1427 1433 2941 2958 2974 3004 3006 3015 3023 3086 3097", "poses_and_their_eV_above_it_on_the_structures_mesh": [["Ir to 3 Ir; C to 1 Ir (×4)", 0.0], ["Ir to 3 Ir; C to 1 Ir (×4)", 0.02], ["Ir to 3 Ir; C to 1 Ir (×3)", 0.05], ["Ir to 4 Ir; C to 1 Ir (×5)", 0.12], ["Ir to 3 Ir; C to 1 Ir (×4)", 0.32]], "structure_Å": "Ir1 0.00 0.00 1.96; C2 -0.89 -0.13 3.89; H3 -1.64 0.65 4.02; H4 -0.15 -0.20 4.69; C5 -1.24 -1.31 3.16; H6 -0.66 -2.23 3.34; C7 -2.49 -1.48 2.40; H8 -2.94 -2.47 2.57; H9 -3.22 -0.68 2.63; C10 1.52 1.30 2.22; H11 2.38 0.96 2.81; C12 1.27 2.75 2.27; H13 2.15 3.36 2.53; C14 0.00 3.40 2.35; H15 -0.88 2.81 2.59; H16 -0.02 4.43 2.72; Ir(s) -1.02 1.01 0.00; Ir(s) 0.52 -1.56 0.01; Ir(s) 1.81 0.90 0.15; Ir(s) -2.28 -1.46 0.22; Ir(s) 0.44 3.33 0.24"}, "run_times": ["a search for a fragment's poses with the learned potential PET-MAD (112 atoms): 1,125 s on 16 vCPUs (AMD EPYC).", "relaxations with a learned potential, and not DFT (112 atoms): 24 s on one shared H100.", "rev-vdW-DF2 relaxation of a slab, 6 runs (96 to 112 atoms): 58 to 497 s each on 16 vCPUs (AMD EPYC).", "rev-vdW-DF2 single point on a slab, with a search for lower electronic states, 4 runs (96 to 112 atoms): 37 to 810 s each on 16 vCPUs (AMD EPYC).", "r²SCAN+rVV10 single point on a slab, with a search for lower electronic states, 2 runs (96 to 112 atoms): 276 to 486 s each on 16 vCPUs (AMD EPYC).", "optB88-vdW single point on a slab, with a search for lower electronic states, 2 runs (96 to 112 atoms): 70 to 144 s each on 16 vCPUs (AMD EPYC).", "RPBE single point on a slab, with a search for lower electronic states, 2 runs (96 to 112 atoms): 52 to 147 s each on 16 vCPUs (AMD EPYC).", "rev-vdW-DF2 force constants of an adsorbate by finite differences in the DFT code, 3 runs (112 atoms): 1,249 to 1,768 s each on 16 vCPUs (AMD EPYC)."]}